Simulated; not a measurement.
{"formula": "Rb3CdMn2Cl9", "space_group": "P-3m1", "property": "effective masses", "method": {"name": "r²SCAN+U+rVV10 without spin–orbit coupling or phonons, as the bare bands' conductivity masses, averaged over each edge's carriers at 300 K", "program": "The DFT code and BoltzTraP2 26.3.1"}, "notes": ["A carrier's mass is the harmonic mean over directions.", "The distance to the next band is the least at one k-point, among the states within 0.1 eV of the edge.", "The moments are held in their order, which a real crystal may have lost at 300 K. Another order, even of nearly the same energy, can halve or double a heavy mass.", "These masses can depend strongly on the U, and with the same U two codes differed by a quarter in one of our tests. Real carriers in such a crystal may hop as small polarons, which are left out.", "The remaining notes are on the crystal's structure and ground state.", "In our tests on five chlorides and bromides, the gap in r²SCAN with a U was up to 1.5 eV too narrow.", "r²SCAN+U+rVV10 can choose the wrong magnetic order, or give one to a crystal that really has none."], "caution": "Some of these results are doubtful; see the notes after them.", "structure": {"cell": {"a": 7.185, "c": 8.801}, "sites": [["Rb", "1a", 0, 0, 0], ["Rb", "2d", "1/3", "2/3", 0.3337], ["Cd", "1b", 0, 0, 0.5], ["Mn", "2d", "1/3", "2/3", 0.8374], ["Cl", "3e", 0.5, 0, 0], ["Cl", "6i", 0.1696, 0.8304, 0.6708]], "relaxed_in": "r²SCAN+U+rVV10 (U = 1.7 eV on Mn)", "starting_structure": "a calculated one from the Alexandria database"}, "values": {"electron_mass_mₑ": 0.38, "electron_masses_by_direction_mₑ": {"in the ab plane": 0.37, "along c": 0.42}, "electron_density_of_states_mass_mₑ": 0.37, "effective_density_of_conduction_states_at_300_K_per_cm3": 5.8e+18, "conduction_bottom_at": "Γ", "distance_to_the_next_conduction_band_of_its_spin_eV": 1.2, "hole_mass_mₑ": 4.2, "hole_masses_by_direction_mₑ": {"in the ab plane": 3.3, "along c": 9.9}, "hole_density_of_states_mass_mₑ": 12, "effective_density_of_valence_states_at_300_K_per_cm3": 1e+21, "valence_top_at": "L", "distance_to_the_next_valence_band_of_its_spin_eV": 0.0}, "ground_state": {"method": "r²SCAN+U+rVV10", "program": "dft", "energy_above_hull_meV_per_atom": 7, "magnetic_order": "antiferromagnetic"}, "notes_on_the_results": {"on_the_method": {"known_error": "We have no test on magnets or on bands as narrow as its holes', whose masses depend strongly on the functional and the U, and whose real carriers often hop as small polarons."}}, "run_times": {"this_property": ["r²SCAN+U+rVV10 single point with band energies, 6 runs (15 atoms, 135 k-points, spin-polarised): from 11 s (bands at 22 k-points) to 87 s (bands at 320 k-points) on 16 vCPUs, summing to 4.7 min.", "BoltzTraP2, band interpolation and Boltzmann transport (15 atoms, 6 bands, 413 irreducible k-points): 6 s on 4 vCPUs (AMD EPYC).", "Together these used 76 vCPU-minutes."]}}